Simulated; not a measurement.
{"property": "energy of a planar fault", "host": "BN", "host_structure": "wurtzite", "fault": "I1 stacking fault on (0 0 0 1)", "series": ["The I1 stacking fault on (0 0 0 1) in wurtzite crystals", "Planar faults in wurtzite BN"], "definition": "The energy is the excess over the perfect crystal, for each unit of the fault's area. A negative energy means that the faulted crystal lies below the perfect one.", "method": "r²SCAN, with plane waves and PAW, in a periodic cell of 46 atoms with no vacuum, and one fault in its 48 Å. The stacking defines the structure, so none was searched for. The atoms and the cell relaxed along the normal, keeping the threefold symmetry. The plane waves faded out smoothly about a cutoff of 510 eV, with Gaussian smearing of 0.01 eV, and energies are taken to zero width. It was relaxed on 11×11×1 (generalised) k-points, and its energy is on 18×18×1. The DFT code's search for lower electronic states ran on each final structure, and included magnetic ones. HSE06, PBEsol and LDA repeated it as single points on r²SCAN's structures, at 480, 480 and 480 eV. The structures were scaled by 0.999 for PBEsol and 0.992 for LDA, which brings the pure host to that functional's own volume. HSE06 took the coarser mesh, and its energies add r²SCAN's change from that to the finer one. TASK gave band edges alone. There is no spin–orbit coupling, and no vibration or temperature. Neighbours are listed out to 1.90 Å, or to 1.22 times the nearest one's distance if that is more.", "known_errors": "Against measured intrinsic, I2 and single Shockley faults in 20 semiconductors, the median error was 10% (6 mJ/m²) in r²SCAN, 11% in HSE06, 18% in PBEsol and 29% in LDA. r²SCAN missed by a factor of 1.7 to 4.6 in ZnO, where it was low, and in GaN, InN, BeO, ZnS and ZnSe, where it was high. Other stackings' energies weren't checked. Cells half as long again moved 14 faults' energies by 1.2 mJ/m² (0.5%) on average, and at most by 9 (2.5%).", "fault_energy_mJ_per_m2": {"r2SCAN": -126, "HSE06": -126, "PBEsol": -115, "LDA": -123}, "agreement": "The methods agree on the sign. They span 11, or 9% of their mean size.", "band_edges": {"about": "These are one-electron levels of the repeated cell, with no exciton. Each shift is from the perfect crystal's edge, aligned by the atoms' potentials midway between faults, and a narrowing over the gap means that the bands overlap. r²SCAN looked for the edges at the crystal's valleys and along lines of the plane's zone, and the other functionals took its best k-points, which are in the cell's first two reciprocal vectors. A share is a level's within 5 Å of a fault's middle, where 22% of the atoms lie. A level that the fault binds weakly or repels depends on the faults' spacing, and on the field that their steps of potential leave between them. A shift away from the gap comes from the repetition, and a lone fault has none. Against 12 measured falls of an exciton's energy at stacking faults, HSE06's narrowing had a median error of 23% (0.03 eV). It was within 15% for six of seven faults in 4H-SiC and 78% too large for the (4,1) fault, and 31 to 52% too small in GaN, ZnO and GaAs. Other boundaries' levels weren't checked. Cells half as long again moved five narrowings by 0.02 eV (14%) on average, and more than doubled 3C-SiC's, which is polar.", "HSE06": {"perfect_gap_eV": 6.521, "narrowing_eV": -0.051, "last_filled_level": {"shift_eV": -0.003, "share_near_a_fault": 0.12, "k_in_the_plane": [0.0, 0.0]}, "first_empty_level": {"shift_eV": 0.048, "share_near_a_fault": 0.03, "k_in_the_plane": [0.333, -0.333]}}, "r2SCAN": {"perfect_gap_eV": 5.735, "narrowing_eV": -0.049, "last_filled_level": {"shift_eV": -0.003, "share_near_a_fault": 0.12, "k_in_the_plane": [0.0, 0.0]}, "first_empty_level": {"shift_eV": 0.046, "share_near_a_fault": 0.03, "k_in_the_plane": [0.333, -0.333]}}, "TASK": {"perfect_gap_eV": 6.301, "narrowing_eV": -0.05, "last_filled_level": {"shift_eV": -0.002, "share_near_a_fault": 0.12, "k_in_the_plane": [0.0, 0.0]}, "first_empty_level": {"shift_eV": 0.049, "share_near_a_fault": 0.03, "k_in_the_plane": [0.333, -0.333]}}, "agreement_on_the_narrowing": "The methods agree on the sign. They span 0.002, or 4% of their mean size."}, "rise_in_an_electron's_potential_energy_across_the_fault_towards_the_cation_face_eV": {"r2SCAN": -0.044, "HSE06": -0.045, "PBEsol": -0.046, "LDA": -0.042}, "at_the_fault_r2SCAN": {"energy_for_each_cell_of_the_plane_meV": -44.1, "area_of_that_cell_ang2": 5.6, "on_the_coarser_mesh_mJ_per_m2": -126, "expansion_along_the_normal_ang": -0.02, "before_relaxing_mJ_per_m2": -119, "layers_by_cubic_or_hexagonal_stacking": "hhhhhhhhhhhchhhhhhhhhhh", "nearest_inequivalent_atoms": [{"element": "B", "height_ang": -4.99, "stacking": "hexagonal", "neighbours_ang": "3 N at 1.561, 1 N at 1.576", "bader_charge_e": 2.26}, {"element": "N", "height_ang": -3.41, "stacking": "hexagonal", "neighbours_ang": "3 B at 1.561, 1 B at 1.576", "bader_charge_e": -2.26}, {"element": "B", "height_ang": -2.88, "stacking": "hexagonal", "neighbours_ang": "3 N at 1.561, 1 N at 1.577", "bader_charge_e": 2.26}, {"element": "N", "height_ang": -1.31, "stacking": "hexagonal", "neighbours_ang": "3 B at 1.559, 1 B at 1.577", "bader_charge_e": -2.26}, {"element": "B", "height_ang": -0.78, "stacking": "cubic", "neighbours_ang": "3 N at 1.559, 1 N at 1.564", "bader_charge_e": 2.27}, {"element": "N", "height_ang": 0.78, "stacking": "cubic", "neighbours_ang": "4 B at 1.561", "bader_charge_e": -2.27}, {"element": "B", "height_ang": 1.31, "stacking": "hexagonal", "neighbours_ang": "3 N at 1.560, 1 N at 1.577", "bader_charge_e": 2.26}, {"element": "N", "height_ang": 2.88, "stacking": "hexagonal", "neighbours_ang": "3 B at 1.561, 1 B at 1.577", "bader_charge_e": -2.26}, {"element": "B", "height_ang": 3.41, "stacking": "hexagonal", "neighbours_ang": "3 N at 1.561, 1 N at 1.576", "bader_charge_e": 2.26}, {"element": "N", "height_ang": 4.99, "stacking": "hexagonal", "neighbours_ang": "3 B at 1.561, 1 B at 1.576", "bader_charge_e": -2.26}]}, "perfect_crystal_r2SCAN": {"space_group": "P6_3mc (186)", "unstrained_cell_to_which_the_indices_refer": {"a_ang": 2.544, "b_ang": 2.544, "c_ang": 4.208, "alpha": 90.0, "beta": 90.0, "gamma": 120.0}, "bulk_modulus_at_fixed_shape_and_sites_GPa": 391, "unstrained_gap_eV": 5.74, "atoms": [{"element": "N", "neighbours_ang": "3 B at 1.561, 1 B at 1.576", "bader_charge_e": -2.26}, {"element": "B", "neighbours_ang": "3 N at 1.561, 1 N at 1.576", "bader_charge_e": 2.26}]}, "structure_r2SCAN": {"space_group": "R3m (160)", "cell_ang": [[2.544, 0.0, 0.0], [1.272, 2.203, 0.0], [-1.272, 0.734, 48.371]], "atoms_ang": ["B 0.000 0.000 0.010", "N 1.272 2.203 1.586", "B 1.272 0.734 2.114", "N 1.272 0.734 3.690", "B 1.272 2.203 4.218", "N 1.272 2.203 5.794", "B 1.272 0.734 6.322", "N 1.272 0.734 7.898", "B 1.272 2.203 8.425", "N 1.272 2.203 10.002", "B 1.272 0.734 10.529", "N 1.272 0.734 12.106", "B 1.272 2.203 12.633", "N 1.272 2.203 14.209", "B 1.272 0.734 14.737", "N 1.272 0.734 16.313", "B 1.272 2.203 16.841", "N 1.272 2.203 18.417", "B 1.272 0.734 18.945", "N 1.272 0.734 20.521", "B 1.272 2.203 21.049", "N 1.272 2.203 22.625", "B 1.272 0.734 23.148", "N 1.272 0.734 24.712", "B 0.000 1.469 25.237", "N 0.000 1.469 26.814", "B 1.272 0.734 27.341", "N 1.272 0.734 28.918", "B 0.000 1.469 29.445", "N 0.000 1.469 31.022", "B 1.272 0.734 31.549", "N 1.272 0.734 33.125", "B 0.000 1.469 33.653", "N 0.000 1.469 35.229", "B 1.272 0.734 35.757", "N 1.272 0.734 37.333", "B 0.000 1.469 37.861", "N 0.000 1.469 39.437", "B 1.272 0.734 39.965", "N 1.272 0.734 41.541", "B 0.000 1.469 42.069", "N 0.000 1.469 43.645", "B 1.272 0.734 44.173", "N 1.272 0.734 45.749", "B 0.000 1.469 46.277", "N 0.000 1.469 47.853"]}, "run_times": ["r²SCAN relaxation of the perfect crystal, in the DFT code (4 atoms): 9 s on 8 vCPUs (AMD EPYC).", "r²SCAN relaxation of a fault, with single points of it and of the perfect crystal, in the DFT code (46 atoms): 377 s on 16 vCPUs (Intel Xeon).", "HSE06 single points on r²SCAN's structures, in the DFT code (48 atoms): 612 s on 16 vCPUs (Intel Xeon).", "PBEsol search for the perfect crystal's volume, in the DFT code (4 atoms): 8 s on 8 vCPUs (Intel Xeon).", "PBEsol single points on r²SCAN's structures, in the DFT code (46 atoms): 165 s on 16 vCPUs (Intel Xeon).", "LDA search for the perfect crystal's volume, in the DFT code (4 atoms): 10 s on 8 vCPUs (Intel Xeon).", "LDA single points on r²SCAN's structures, in the DFT code (46 atoms): 137 s on 16 vCPUs (Intel Xeon).", "TASK single points on r²SCAN's structures, in the DFT code (46 atoms): 112 s on 16 vCPUs (AMD EPYC)."]}